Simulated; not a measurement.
{"what": "The passage of one N atom through monolayer 1H-MoS₂ with one S vacancy in the upper face.", "series": ["Non-metal atoms through monolayer 1H-MoS₂ with one S vacancy in the upper face (the atom changes)", "N atoms through openings in monolayer 1H-MoS₂ (the opening changes)", "N atoms through sheets with one chalcogen vacancy in the upper face (the sheet changes)"], "method": "Plane-wave PAW DFT in VASP 6.6.1, with Gaussian smearing of 0.01 eV, and a correction of the energy for the cell's dipole. Structures, and every value that names no other method, are from r²SCAN+rVV10 on Γ alone, at its own lattice constant. Structures, paths and vibrations are on quicker settings (450 eV, coarser grids and softer datasets), and the values under energies are single points at 500 eV. At each minimum and top the next lower total moment was tried too. So was the next higher, if the free guest and the empty sheet have that much, if moments were opposed, or if the gap for turning a spin was under 1.2 eV. Where a low-lying state had two or more unpaired electrons on separate atoms, one start with those opposed was tried as well. The values of HSE06+D3(BJ), rev-vdW-DF2, RPBE+D3(0) are single points at those structures, from r²SCAN+rVV10's lowest spin state and any of another total within 0.4 eV, and not their own minima or saddles. D3 is added by the library dftd3, with no three-body term. Each value under energies includes the change that r²SCAN+rVV10 gave on a shifted 2×2 k-mesh. The periodic cell is neutral, with one guest, and the sheet free-standing, with no substrate or field. Spin is collinear, with no spin–orbit coupling. Energies are static, with no zero-point or thermal terms, except where they say so.", "search": "The learned potential PET-MAD-S 1.6 proposed the structures: it dropped the atom on up to ten spots of each face (or of one, where they're alike) and put it at 16 random places in the sheet, all within 2.4 Å of the defect's middle, and relaxed 13 ways through, of which 2 had their minima relaxed in DFT. The minima and tops given here were then relaxed in r²SCAN+rVV10, with every atom free and the cell fixed, by our own optimiser. A hop's images were roughly relaxed across it, each with a spring to its proposed place, and its saddle was then converged with no spring. A saddle's order was tested only in the guest's own vibrations. The atom was also dropped into the widest channel in r²SCAN+rVV10 itself, and straight over the potential's best landing if that lay within the sheet and no other drop had reached it. The path is the lowest over all those hops, which may be joined through copies by symmetry. Hops that looked far lower than the highest weren't climbed. No path was tried on which the atom stays behind in place of one of the sheet's, or carries one away, so a lower route may exist.", "lab_check": "This kind missed its only measured barrier: r²SCAN+rVV10 gives 4.2 eV for H through flat graphene, four times the 1.0 eV that one lab infers for it (Sun et al., arXiv:1912.09220), perhaps of another process. H's binding to graphene is within 3% of a value inferred from its lifetime on graphite, and Si's bond in graphene's vacancy within 4% of its imaged length. Six of seven observed sites or moments are right. The exception is H on h-BN, which is seen on B in a thin film, and here rests unbonded. Nothing is checked for the chalcogenides, or for a barrier at a defect.", "known_errors": "The search can miss a lower path or minimum. Two random cases that were searched again, harder and from another seed, gave the same within 1 meV, which is too few to say how often. The cell's size is still untested for atoms. The other functionals are at the main one's lattice constant, so part of their spread is strain. In graphene and h-BN, RPBE gains about 0.8 eV for each Å by which the sheet's bonds lengthen in all, which can be most of a low barrier, and rev-vdW-DF2 a third of that. ", "definitions": "A minimum counts if the guest has pulled none of the sheet's atoms from its place and lies within 3.2 Å of the defect's axis, or else only where no other was found. A landing is the lowest such one that an atom dropped from that side relaxed into, which can lie within the sheet, or any lower one on the paths at over 2.1 Å from the middle on that side, if the way from there has the same top. A barrier is the path's top over that landing, so it leaves out the energy to get away again afterwards. The binding energy is the free atom's and the empty sheet's, less that of the deepest minimum that counts, which needn't lie on the path. A height is over the sheet's middle plane, as that lies about the atom.", "empty_sheet": {"cell": "Mo27S53", "lattice_constant_A": 3.176, "faces_are_alike": false, "widest_straight_channel_radius_to_the_nuclei_A": 1.77, "cell_moment_muB": 0, "gap_between_the_cells_levels_at_Γ_eV": {"r²SCAN+rVV10": 1.26, "HSE06+D3(BJ)": 1.72}, "about": "It was relaxed from the lowest form that an earlier search, in our DFT code, had found from starts near the plain cut. One whose atoms have hopped to other sites could be lower.", "largest_move_as_the_opening_relaxed_A": 0.1}, "free_atom_moment_muB": {"r²SCAN+rVV10": 3.0, "HSE06+D3(BJ)": 3.0, "rev-vdW-DF2": 3.0, "RPBE+D3(0)": 3.0}, "outcome": "There is no barrier to give, as no path gave a reliable top. The roughly relaxed images of a path with no reliable top rise to about 5.4 eV over the upper landing, in r²SCAN+rVV10 on the quicker settings, though they may have skipped a higher point, or lie over a lower way.", "energies": {"binding_energy_eV": {"r²SCAN+rVV10": 5.86, "HSE06+D3(BJ)": 5.82, "rev-vdW-DF2": 6.19, "RPBE+D3(0)": 5.79}, "deepest_minimum_over_half_a_molecule_of_N₂_eV": {"r²SCAN+rVV10": -1.08, "HSE06+D3(BJ)": -0.95, "rev-vdW-DF2": -1.07, "RPBE+D3(0)": -0.76}, "deepest_minimum_over_an_adatom_on_the_perfect_sheet_eV": {"r²SCAN+rVV10": -4.74, "HSE06+D3(BJ)": -4.78, "rev-vdW-DF2": -4.74, "RPBE+D3(0)": -4.36}}, "agreement": {"binding_energy": "The 4 functionals span 0.40 eV (7% of r²SCAN+rVV10's value), and agree on the sign."}, "landing_from_above": {"height_A": 0.95, "nearest_neighbours_A": {"Mo": [2.02, 2.02, 2.02]}, "moment_in_the_guest's_paw_sphere_muB": 0.29, "guest_bader_charge_e": -1.07, "largest_move_of_a_sheet_atom_A": 0.1, "cell_moment_muB": {"r²SCAN+rVV10": 1.0, "HSE06+D3(BJ)": 1.0, "rev-vdW-DF2": 1.0, "RPBE+D3(0)": 1.0}, "gap_between_the_cells_levels_at_Γ_eV": {"r²SCAN+rVV10": 0.4, "HSE06+D3(BJ)": 0.87}}, "landing_from_below": {"height_A": -3.09, "nearest_neighbours_A": {"S": [1.53]}, "moment_in_the_guest's_paw_sphere_muB": 0.54, "guest_bader_charge_e": -0.95, "largest_move_of_a_sheet_atom_A": 0.08, "cell_moment_muB": {"r²SCAN+rVV10": 1.0, "HSE06+D3(BJ)": 1.0, "rev-vdW-DF2": 1.0, "RPBE+D3(0)": 1.0}, "largest_opposed_moments_in_the_atoms'_spheres_muB": {"r²SCAN+rVV10": [0.54, -0.08], "HSE06+D3(BJ)": [0.55, -0.1]}, "gap_between_the_cells_levels_at_Γ_eV": {"r²SCAN+rVV10": 0.75, "HSE06+D3(BJ)": 1.4}}, "structures": {"about": "Cartesian positions in Å, from r²SCAN+rVV10, of the guest and then of 24 of the sheet's atoms about its way.", "cell": [[14.29, 8.25, 0.0], [-14.29, 8.25, 0.0], [0.0, 0.0, 17.0]], "empty": ["Mo 3.14 -1.81 -0.03", "Mo 1.53 0.89 -0.08", "S 3.08 0.00 1.52", "S 3.17 0.02 -1.60", "Mo 4.74 0.92 0.00", "Mo -1.53 0.89 -0.08", "S 0.00 0.00 -1.66", "Mo -3.17 3.65 0.00", "S -1.54 2.67 1.52", "S -1.60 2.73 -1.60", "Mo 0.00 3.63 -0.03", "S 1.54 2.67 1.52", "S 1.60 2.73 -1.60", "Mo 3.17 3.65 0.00", "Mo -1.58 -4.57 0.00", "Mo -3.14 -1.81 -0.03", "S -1.54 -2.67 1.52", "S -1.56 -2.75 -1.60", "Mo 0.00 -1.77 -0.08", "S 1.54 -2.67 1.52", "S 1.56 -2.75 -1.60", "Mo -4.74 0.92 0.00", "S -3.08 0.00 1.52", "S -3.17 0.02 -1.60"], "landing_from_above": ["N 0.00 0.00 0.93", "Mo 3.17 -1.83 -0.01", "Mo 1.52 0.88 -0.06", "S 3.12 0.00 1.53", "S 3.18 0.00 -1.57", "Mo 4.75 0.91 0.00", "Mo -1.52 0.88 -0.07", "S 0.00 0.00 -1.76", "Mo -3.17 3.66 0.00", "S -1.56 2.70 1.53", "S -1.59 2.76 -1.58", "Mo 0.00 3.66 -0.01", "S 1.56 2.70 1.53", "S 1.59 2.76 -1.58", "Mo 3.17 3.66 0.00", "Mo -1.59 -4.57 0.00", "Mo -3.17 -1.83 -0.02", "S -1.56 -2.70 1.53", "S -1.59 -2.75 -1.58", "Mo 0.00 -1.75 -0.07", "S 1.56 -2.70 1.53", "S 1.59 -2.75 -1.58", "Mo -4.75 0.91 0.00", "S -3.12 0.00 1.53", "S -3.18 0.00 -1.58"], "landing_from_below": ["N -0.02 0.00 -3.12", "Mo 3.14 -1.81 -0.03", "Mo 1.57 0.91 -0.04", "S 3.11 -0.01 1.54", "S 3.17 0.03 -1.59", "Mo 4.75 0.92 0.01", "Mo -1.57 0.88 -0.08", "S 0.03 0.02 -1.59", "Mo -3.17 3.65 0.00", "S -1.55 2.67 1.53", "S -1.61 2.74 -1.60", "Mo 0.00 3.63 -0.03", "S 1.55 2.70 1.54", "S 1.61 2.73 -1.59", "Mo 3.17 3.66 0.01", "Mo -1.58 -4.57 0.00", "Mo -3.14 -1.82 -0.04", "S -1.55 -2.68 1.53", "S -1.57 -2.76 -1.61", "Mo -0.02 -1.80 -0.08", "S 1.54 -2.68 1.52", "S 1.56 -2.76 -1.60", "Mo -4.75 0.91 0.00", "S -3.10 -0.01 1.53", "S -3.18 0.02 -1.61"]}, "run_times": ["r²SCAN+rVV10 relaxations of the perfect sheet's unit in VASP, at eight lattice constants (3 atoms): 1,317 s on 8 vCPUs (AMD EPYC).", "r²SCAN+rVV10 relaxation in VASP, with any trials of other spin states, 11 runs (80 to 81 atoms): 375 to 16,691 s each on 32 vCPUs (AMD EPYC, Intel Xeon).", "a search for resting places and paths, by the learned potential PET-MAD-S 1.6 (81 atoms): 1,487 s on 8 vCPUs (AMD EPYC).", "r²SCAN+rVV10 relaxation of one image across its path, in VASP, 63 runs (81 atoms): 1,445 to 14,384 s each on 16 vCPUs (AMD EPYC, Intel Xeon).", "r²SCAN+rVV10 search for a saddle in VASP, which didn't settle, 3 runs (81 atoms): 10,204 to 25,650 s each on 32 vCPUs (AMD EPYC).", "r²SCAN+rVV10 search for a saddle in VASP, with the guest's vibrations and any trials of other spin states there, 3 runs (81 atoms): 3,752 to 9,887 s each on 32 vCPUs (AMD EPYC).", "r²SCAN+rVV10 search for the lowest crossing of two spin states, in VASP (81 atoms): 15,952 s on 32 vCPUs (AMD EPYC).", "single points in VASP, with any trials of other spin states, by r²SCAN+rVV10, rev-vdW-DF2, RPBE+D3(0), 4 runs (80 to 81 atoms): 4,031 to 17,414 s each on 16 vCPUs (AMD EPYC).", "single points in VASP, with any trials of other spin states, by r²SCAN+rVV10, HSE06+D3(BJ), 4 runs (80 to 81 atoms): 2,617 to 12,573 s each on 32 vCPUs (AMD EPYC, Intel Xeon).", "single points in VASP, with any trials of other spin states, by r²SCAN+rVV10 (80 atoms): 9,502 s on 16 vCPUs (AMD EPYC).", "the guest's vibrations by finite differences, in r²SCAN+rVV10, in VASP (81 atoms): 3,052 s on 16 vCPUs (Intel Xeon).", "single points in VASP, with any trials of other spin states, by r²SCAN+rVV10, rev-vdW-DF2, RPBE+D3(0), 2 runs (1 to 2 atoms): 296 to 810 s each on 8 vCPUs (AMD EPYC).", "single points in VASP, with any trials of other spin states, by r²SCAN+rVV10, HSE06+D3(BJ), 2 runs (1 to 2 atoms): 225 to 482 s each on 8 vCPUs (AMD EPYC).", "single points in VASP, with any trials of other spin states, by r²SCAN+rVV10 (1 atoms): 145 s on 8 vCPUs (AMD EPYC).", "r²SCAN+rVV10 relaxation in VASP, with any trials of other spin states (2 atoms): 235 s on 8 vCPUs (AMD EPYC)."]}